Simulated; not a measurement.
{"formula": "La2Au4Zn3Al", "space_group": "P-4m2", "property": "surface energy and work function", "of": {"face": "(0 0 1)", "termination": "half a plane of Au, with Zn at 1.31 Å beneath it as cut"}, "method": {"name": "r²SCAN on a slab", "program": "dft", "known_error": "In our r²SCAN tests, work functions were 0.2 eV too low on average and up to 0.7 (37 faces of 16 crystals), and five elements' mean surface energies within 21% of measurement; compounds' are untested."}, "notes": ["The surface stress is rough: in our test on one face of a metal, it went from 0.8 to 1.9 N/m with the mesh and the thickness.", "The cut leaves half of one plane on each side, and a face that ends in a whole plane can have very different values.", "The cut breaks 19.9 Au–Zn (2.60 Å), 19.9 La–Au (3.40 Å) and 9.9 Au–Au (3.17 Å) bonds per nm², for the two new faces together.", "The slab is bare and stoichiometric. A learned potential (PET-OMat) chose its cut and starting positions, from which r²SCAN relaxed it. A reconstruction may have been missed, and no other thickness was tried.", "The values leave out spin–orbit coupling."], "values": {"surface_energy_J_per_m2": 1.1, "work_function_eV": 4.23, "tensile_surface_stress_averaged_over_directions_N_per_m": 1.0, "outer_atoms_move_out_from_slab_middle_A": {"Au": -0.38}}, "structure": {"cell": {"a": 4.489, "c": 10.282}, "sites": [["La", "2g", 0, 0.5, 0.2489], ["Au", "1a", 0, 0, 0], ["Au", "1b", 0.5, 0.5, 0], ["Au", "2g", 0, 0.5, 0.6269], ["Zn", "1c", 0.5, 0.5, 0.5], ["Zn", "2g", 0, 0.5, 0.8724], ["Al", "1d", 0, 0, 0.5]], "relaxed_in": "r²SCAN", "starting_structure": "a calculated one from the Alexandria database", "slab": {"atoms": 40, "thickness_A": 20.6, "surface_cell": {"a": 6.35, "b": 6.35, "gamma": 90.0}}}, "ground_state": {"method": "r²SCAN", "program": "dft", "energy_above_hull_meV_per_atom": 14, "magnetic_order": "none"}, "notes_on_the_results": {"notes": ["Another cut of this face gives 1.12 J/m², as the mean of its two sides."]}, "run_times": {"this_property": ["The learned potential PET-OMat, first guess at the structure, which DFT may not use (10 atoms): 8 s on 4 vCPUs (AMD EPYC).", "The learned potential PET-OMat, screening and relaxations of candidate slabs, 3 runs (at most 112 atoms): from 44 s (1 face) to 6.5 min (13 faces) on 16 vCPUs (AMD EPYC), summing to 8.1 min.", "r²SCAN relaxation in a fixed cell, 4 runs (cell with vacuum): from 43 s (20 atoms, 81 k-points, 4 steps) to 2.5 min (30 atoms, 36 k-points, 6 steps) on 16 vCPUs (Intel Xeon), summing to 8.0 min.", "r²SCAN single point, 8 runs: from 16 s (10 atoms, 1,183 k-points) to 2.3 min (40 atoms, 45 k-points, cell with vacuum) on 16 vCPUs (Intel Xeon), summing to 11 min.", "Together these used 7.1 vCPU-hours.", "These runs were for 4 cuts of its faces together."]}}